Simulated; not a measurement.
{"material": "amorphous Si₇₄B₂₁Zr₅ oxide", "nominal_atomic_percent": {"B": 7.25, "O": 65.46, "Si": 25.56, "Zr": 1.73}, "how_its_cells_were_made": "The learned potential PET-MAD-S 1.6 cooled 6 melts of about 101 atoms (starting temperature 4400 to 4500 K) at 120 K/ps, with its pressure corrected to DFT's, to 45% of their starting temperature, and then to 300 K in a few ps. VASP, in r²SCAN+rVV10 without spin, then relaxed each glass's atoms and volume at 0 K. Springs kept the hot anions from pairing. So fast a quench leaves more disorder than a real glass has, and the composition may really crystallise or unmix.", "cell": "Number 5 of 6. One cell's values scatter about the glass's.", "atoms_in_the_cell": {"B": 6, "O": 63, "Si": 25, "Zr": 2}, "structure": {"method": "A learned potential's quench, last relaxed in r²SCAN+rVV10 by our DFT code.", "cubic_cell_side_angstrom": 11.131, "positions_angstrom": {"B": [[9.3, 7.53, 6.66], [7.01, 3.88, 5.1], [6.31, 2.32, 3.16], [4.44, 8.39, 5.71], [9.36, 6.03, 10.38], [8.65, 2.43, 2.09]], "O": [[4.34, 5.25, 10.23], [9.69, 8.84, 9.78], [0.25, 3.45, 8.99], [5.28, 1.42, 3.06], [2.61, 3.56, 0.03], [9.59, 1.86, 10.09], [10.42, 5.85, 9.54], [9.17, 3.67, 2.02], [7.32, 2.2, 2.26], [8.08, 10.18, 0.23], [8.21, 3.34, 5.47], [7.62, 8.05, 1.79], [8.24, 2.48, 7.95], [2.38, 6.69, 2.37], [6.83, 10.48, 2.5], [6.52, 4.99, 5.68], [8.14, 7.29, 7.35], [3.5, 5.16, 4.25], [0.67, 0.15, 5.92], [2.15, 1.81, 1.91], [9.7, 0.59, 4.44], [3.54, 7.3, 5.89], [9.47, 1.35, 1.96], [5.78, 6.82, 8.84], [5.7, 7.95, 5.73], [11.09, 7.83, 2.91], [9.32, 9.88, 2.53], [1.62, 4.28, 2.41], [2.44, 0.18, 7.9], [1.22, 1.25, 9.97], [0.04, 10.24, 8.22], [9.58, 5.84, 0.58], [6.25, 3.29, 4.12], [2.71, 0.37, 4.06], [0.46, 11.11, 2.69], [0.72, 2.07, 4.2], [0.53, 6.38, 4.93], [0.19, 2.98, 0.5], [8.12, 6.38, 9.89], [9.4, 7.53, 5.29], [10.36, 2.27, 6.43], [4.04, 9.61, 5.26], [4.11, 4.81, 1.73], [2.63, 10.21, 10.28], [10.5, 7.8, 7.4], [9.76, 4.62, 7.31], [1.1, 8.16, 9.43], [3.54, 7.75, 10.15], [7.18, 8.82, 9.27], [5.55, 6.93, 3.08], [7.28, 5.49, 1.78], [5.18, 2.99, 0.17], [8.44, 11.05, 8.87], [1.6, 8.56, 0.86], [6.79, 1.6, 9.9], [1.14, 5.59, 7.7], [2.17, 8.96, 3.52], [5.65, 7.13, 0.39], [1.69, 9.0, 6.7], [5.32, 0.37, 0.59], [4.0, 1.26, 9.69], [4.3, 10.12, 2.59], [9.46, 5.88, 3.28]], "Si": [[4.09, 4.16, 0.25], [8.34, 9.77, 9.83], [1.26, 10.48, 7.16], [5.43, 0.06, 2.17], [10.9, 1.3, 5.28], [1.55, 1.08, 3.21], [2.24, 8.66, 10.5], [3.32, 10.03, 3.87], [7.34, 7.29, 8.78], [8.26, 1.49, 9.22], [2.58, 0.49, 9.49], [10.99, 4.88, 8.38], [7.94, 9.62, 1.74], [10.89, 8.74, 8.73], [9.12, 3.22, 6.8], [1.49, 8.03, 2.39], [0.02, 2.34, 10.15], [2.9, 5.23, 2.76], [8.88, 5.25, 1.91], [4.83, 6.78, 10.18], [9.99, 0.15, 2.9], [6.47, 6.9, 1.76], [5.33, 1.54, 10.61], [10.38, 6.93, 4.09], [1.6, 3.17, 1.23]], "Zr": [[5.16, 6.17, 4.85], [1.57, 7.05, 6.43]]}}, "density": {"method": "The volume that VASP's r²SCAN+rVV10 gave after the learned potential's quench.", "known_error": "It was 4% from the measured density (root mean square) in 45 oxide glasses and dense films.", "g_per_cm3": 2.36}, "thermal_conductivity": {"method": "Calculated by the harmonic theory of Allen and Feldman, in r²SCAN+rVV10 without spin, by our plane-wave PAW DFT code. That relaxed the cell's atoms again at its volume, to 0.003 eV/Å, and found its force constants by perturbation theory, at 500 eV and Γ. They were interpolated to 4×4×4 wavevectors, with the long-ranged forces of the Born charges. A mode's diffusivity sums its couplings to the others by the heat flux, and we gave that sum's delta function a Gaussian's standard deviation of 1.6 meV, which is four spacings of the lower half of the modes. The modes have Bose–Einstein statistics, and the structure is frozen at every temperature. Anharmonicity, the long free paths of sound waves, any electrons' heat and a film's interfaces are left out.", "known_error": "It usually reads low, and it failed its check on films. For about 55 bulk oxide glasses at room temperature, it gave a median 0.8 of the measured value, and 0.65 to 1.1 for eight in ten. About a quarter of those were measured as diffusivities, which we multiplied by our own heat capacities. For 19 oxide and nitride films the median was 0.8 too, but that range was 0.5 to 1.6, and it predicted the changes between one laboratory's films no better than assuming none. In–Zn and In–Ga–Zn oxides read 0.45 to 0.75, and no oxide of Hf or Zr could be checked. Other temperatures are nearly unchecked, and the cold values can be much lower still, as Si₃N₄'s was at 100 K.", "at_300_k_w_per_m_k": 0.853, "along_x_y_and_z_at_300_k_w_per_m_k": [0.937, 0.895, 0.727], "by_temperature_w_per_m_k": {"100 K": 0.437, "150 K": 0.598, "200 K": 0.71, "250 K": 0.791, "300 K": 0.853, "400 K": 0.938, "500 K": 0.993, "600 K": 1.03}}, "dielectric_response": {"method": "Perturbation theory in r²SCAN+rVV10 by our DFT code, on a shifted 2×2×2 mesh, with the ions' part from the harmonic modes at Γ. One soft mode can dominate that part in a cell.", "known_error": "These weren't themselves checked against measurements. In 356 oxide cells both constants were a median 2% above those of a method in VASP, whose static constant erred by about 25% against measured oxides. That one was 1.6 to 1.8 times too high for five of nine films with much La or Zr, and only 0.4 to 0.6 of the four highest measured constants, those of Nb₂O₅, SrTa₂O₆, LaLuO₃ and a bismuth borate.", "electronic_dielectric_constant": 2.26, "static_dielectric_constant": 4.18, "mean_born_charges_e": {"B": 2.26, "O": -1.65, "Si": 3.29, "Zr": 4.05}}, "run_times": ["r²SCAN+rVV10 relaxation, perturbation theory with a field and Allen–Feldman sums in our DFT code (96 atoms): 335 s on 16 vCPUs (AMD EPYC)."]}